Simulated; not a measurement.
{"formula": "Ca2MnNi3Ge4", "space_group": "P-4m2", "property": "orbital make-up of the electronic states", "method": {"name": "r²SCAN, with Löwdin's projections of the states", "program": "our DFT code", "known_error": "In our tests on 61 crystals, our DFT code and VASP agreed within 0.05 eV on a centre and 1 point on a share nine times in ten, but another choice of orbitals often changes a share by 10 to 60% of itself, and typically moves a centre by 0.1 eV, or by 0.3 for an early metal's d and 0.7 for a metal's p."}, "notes": ["Our DFT code projects the states on free atoms' orbitals, made orthogonal by Löwdin's method, and our own script averages over energy, so counts and shares are approximate.", "A shell's centre is the mean energy of the middle 80% of its filled states, over all its element's atoms, and its marks are the means around their 10% and 90% points. Its count includes its share of the bonds, so a formally empty shell has one too.", "Energies are from the Fermi level, and states are counted down to −12 eV, or −17 for Ge 4s and Ge 4p. A shell may have gaps between its marks, so its centre is a mean and needn't be a level. Weight in a distant band can pull a mark far out, and the centre too.", "Densities of states are of both spins, and are converged to about 5%, except beside narrow peaks and in dips. Those at the Fermi level are averaged over about 0.1 eV, so beside a steep edge they take in its tail.", "The rest of the states lies in shells that aren't named, such as most elements' outer s, or in no orbital, as between the atoms. Most metals' empty p shells aren't projected on, so their neighbours' counts and shares take in part of that weight.", "The empty d shell of Ca is projected on for the shares, and not for the counts.", "The d shell of Ca is wide enough to take in part of the neighbours' states, so its weight at the Fermi level can be too high.", "The remaining notes are on the crystal's structure and ground state.", "A non-collinear magnetic order, of which none was calculated, may be lower.", "r²SCAN can give a metal moments that are too large, or that the real one lacks, and can choose the wrong order."], "structure": {"cell": {"a": 4.062, "c": 10.094}, "sites": [["Ca", "2g", 0, 0.5, 0.2562], ["Mn", "1a", 0, 0, 0], ["Ni", "1b", 0.5, 0.5, 0], ["Ni", "2g", 0, 0.5, 0.6222], ["Ge", "1c", 0.5, 0.5, 0.5], ["Ge", "1d", 0, 0, 0.5], ["Ge", "2g", 0, 0.5, 0.8585]], "relaxed_in": "r²SCAN", "starting_structure": "a calculated one from the Alexandria database"}, "values": {"filled_shells": {"Mn 3d": {"electrons_per_atom": 5.6, "centre_eV": -2.96, "lower_mark_eV": -4.3, "upper_mark_eV": -1.0}, "Ni 3d": {"electrons_per_atom": 8.9, "centre_eV": -2.02, "lower_mark_eV": -3.4, "upper_mark_eV": -0.9}, "Ge 4s": {"electrons_per_atom": 1.5, "centre_eV": -8.86, "lower_mark_eV": -10.9, "upper_mark_eV": -4.1}, "Ge 4p": {"electrons_per_atom": 3.3, "centre_eV": -3.11, "lower_mark_eV": -6.1, "upper_mark_eV": -0.6}}, "states_at_the_fermi_level_per_eV_per_atom": 0.48, "mean_states_per_eV_per_atom_in_ranges_from_the_fermi_level": {"−1.5 to 0 eV": 0.74, "−0.3 to 0 eV": 0.48, "0 to 0.3 eV": 0.47, "0 to 1.5 eV": 0.43}, "shares_at_the_fermi_level_percent": {"Ge 4p": 34, "Ni 3d": 32, "Ca 3d": 13, "Mn 3d": 12, "Ge 4s": 2, "the rest": 7}, "states_at_the_fermi_level_per_eV_per_atom_of_its_element": {"Ca 3d": 0.3, "Mn 3d": 0.59, "Ni 3d": 0.52, "Ge 4s": 0.029, "Ge 4p": 0.4}}, "ground_state": {"method": "r²SCAN", "program": "our DFT code", "energy_above_hull_meV_per_atom": 42, "magnetic_order": "antiferromagnetic"}, "notes_on_the_results": {"notes": ["Within 1.5 eV of the Fermi level the density of states, per eV and atom and averaged over about 0.1 eV, is highest (1.23) at the lower end of that range. Within 1.5 eV of the Fermi level it is lowest (0.34) at +1.05 eV."]}, "run_times": {"this_property": ["Our DFT code, r²SCAN single point with density of states, 2 runs (20 atoms, 225 k-points, 1,296-point k-mesh for the density of states, spin-polarised): 3.1 to 5.6 min each on 16 vCPUs.", "Of these, the runs added for the analysis of the shells (methods run: r²SCAN) used 50 vCPU-minutes.", "Of these, the runs added for the analysis of the Fermi level (methods run: r²SCAN) used 90 vCPU-minutes.", "A calculation may also rest on runs that weren't added for it."]}}